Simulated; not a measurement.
{"formula": "Ti3MoPd2", "space_group": "Cmmm", "property": "plasma frequency and Fermi velocity", "method": {"name": "r²SCAN", "program": "The DFT code and BoltzTraP2 26.3.1", "known_error": "In our tests on 28 metals, its plasma frequencies missed the measured ones by 13% in the median and were mostly too high, most of all in the magnets Fe and FeSn, at 1.7 and 2.6 times the measured."}, "notes": ["BoltzTraP2 interpolated the bands from 1222 irreducible k-points. The sums over the Fermi surface are at 300 K, without spin–orbit coupling. The plasma frequency is Drude's, unscreened. All electrons are taken to have one mean free path λ, which isn't calculated. Correlations that make electrons heavier are left out."], "structure": {"cell": {"a": 4.466, "b": 13.38, "c": 6.242}, "sites": [["Ti", "4k", 0, 0, 0.2461], ["Ti", "8n", 0, 0.3299, 0.2425], ["Mo", "4i", 0, 0.1638, 0], ["Pd", "2b", 0.5, 0, 0], ["Pd", "2c", 0.5, 0, 0.5], ["Pd", "4j", 0, 0.1648, 0.5]], "relaxed_in": "r²SCAN", "starting_structure": "a calculated one from the Alexandria database"}, "values": {"plasma_frequency_eV": 3.43, "rms_fermi_velocity_1e5_m_per_s": 2.79, "resistivity_times_mean_free_path_1e-16_ohm_m2": 12.6, "lowest_plasma_frequency_eV": 3.28, "highest_plasma_frequency_eV": 3.69, "resistivity_times_mean_free_path_along_best_axis_1e-16_ohm_m2": 11.6, "resistivity_times_mean_free_path_along_worst_axis_1e-16_ohm_m2": 14.2}, "ground_state": {"method": "r²SCAN", "program": "dft", "energy_above_hull_meV_per_atom": 9, "magnetic_order": "none"}, "notes_on_the_results": {"notes": ["The plasma frequency is 3.69 eV along a, 3.33 along b and 3.28 along c, with a root mean square of 3.43. On their own k-mesh, these sums have 0.90 states per eV and atom at the Fermi level.", "The resistivity times λ is 11.6 × 10⁻¹⁶ Ω m² along a, 12.3 along c and 14.2 along b, with a harmonic mean of 12.6."]}, "run_times": {"this_property": ["r²SCAN single point with band energies, 8 runs (12 atoms, 270 k-points): from 11 s (bands at 83 k-points) to 31 s (bands at 611 k-points) on 16 vCPUs (AMD EPYC), summing to 2.7 min.", "BoltzTraP2, band interpolation and Boltzmann transport, 4 runs (12 atoms, 8 bands): from 4 s (83 irreducible k-points) to 12 s (1,222 irreducible k-points) on 4 vCPUs (AMD EPYC), summing to 24 s.", "Together these used 44 vCPU-minutes."]}}